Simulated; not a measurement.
{"formula": "Yb2O2(CN2)", "space_group": "P-3m1", "property": "band gap", "method": {"name": "HSE06, without phonons or spin–orbit coupling", "program": "dft", "known_error": "We have no test on such magnets, and in our tests on 44 magnetic insulators of 3d metals HSE06 missed the measured gap by 0.7 eV on average."}, "notes": ["The least direct gap is taken within one spin.", "HSE06 with spin–orbit coupling isn't set up here for magnets.", "Spin–orbit coupling, which is left out, splits a partly filled f shell, and may change this gap markedly.", "The remaining notes are on the crystal's structure and ground state.", "r²SCAN binds trivalent Yb too weakly, by about 0.6 eV for each Yb atom beyond its usual error, and divalent YbCl₂ by 0.4, in our tests against measurement. It also puts Yb's filled 4f levels too high, which narrows the gap of a compound of divalent Yb or closes it.", "The ground state's two gaps alone don't show whether spin–orbit coupling has inverted the bands.", "r²SCAN can choose the wrong magnetic order, or give one to a crystal that really has none."], "caution": "The crystal's structure or ground state is in some doubt; see the notes after the results.", "structure": {"cell": {"a": 3.638, "c": 8.073}, "sites": [["Yb", "2d", "1/3", "2/3", 0.3226], ["C", "1a", 0, 0, 0], ["O", "2d", "1/3", "2/3", 0.6025], ["N", "2c", 0, 0, 0.1519]], "relaxed_in": "r²SCAN", "starting_structure": "a calculated one from the Materials Project"}, "values": {"band_gap_eV": 4.01, "gap_type": "indirect", "valence_top_at": "A", "conduction_bottom_at": "M", "least_direct_gap_eV": 4.08, "least_direct_gap_at": "A", "band_gap_with_spin_orbit_eV": null}, "ground_state": {"method": "r²SCAN", "program": "dft", "energy_above_hull_meV_per_atom": 0, "band_gap_eV": 0.4, "band_gap_with_spin_orbit_eV": 0.32, "magnetic_order": "ferromagnetic", "kind_of_order_is_decided_in_this_method": false}, "notes_on_the_results": {"notes": ["Both edges belong to the minority spin.", "The remaining notes are on the crystal's structure and ground state.", "The magnetic order is undecided, since the lowest states are too close to rank with confidence.", "The gap depends on the order: in r²SCAN and on the same k-points, another state, with opposed spins and no net moment, has a gap that is 0.11 eV wider."]}, "run_times": {"this_property": ["HSE06 single point with band energies (7 atoms, 72 k-points, bands at 1 k-point, spin-polarised): 44 s on 16 vCPUs (AMD EPYC)."]}}